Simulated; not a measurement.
{"material": "amorphous SiO₂/largely crystalline HfO₂ with an oxide layer of 50% Ge and 50% Rb, at 3.6×10¹⁴ cations/cm²", "family": "thinner and thicker dipole layers between amorphous silica and largely crystalline hafnia", "design": {"dopant": "Rb", "codopant": "Ge", "share": 50, "cations": 4}, "added_cations_1e14_per_cm2": {"Ge": 1.81, "Rb": 1.81}, "method": "Learned potentials made this structure. NEP89 quenched the two films, and PET-MAD relaxed them, and then, with every mass set to 25 u, melted the middle of the stack at 5000 K, held it at 3200 K for 4.5 ps, cooled it to 1400 K in 9 ps and then to 100 K, and relaxed it. r²SCAN at 500 eV (PAW, Γ point, dipole correction) then relaxed it for up to 12 steps, towards 0.12 eV/Å. Atoms tagged 0 stayed where the potentials put them, and those tagged 2 moved as one body. The undoped stacks' and crystalline oxides' values were calculated beforehand in the DFT code, with the same PAW files. A threshold shift is the vacuum step of a blank, which is the same stack with a layer of HfO₂, less this stack's. The blank's layer has as many cations as this one. What HSE06 adds to the blank is taken from a blank with eight. No cell was tested for whether bonds still join the silica to the hafnia.", "check_against_measurements": "At this dose the method failed its check. With La, Al and Y, mean shifts from the blank were 0.165 V off, where predicting no shift gives 0.166, though the three came out in the measured order. From the stack with no layer, which wasn't the check's zero, they were 0.05 V off. The measured values were interpolated or scaled from other doses, and the other elements and quantities are unchecked at this one. No measured shift was compared for Ge. No measured shift was compared for Rb.", "limits": "There is no silicon channel, gate metal or fixed charge, and the layer was put at the interface by hand. The potentials have no explicit long-range electrostatics. PET-MAD's energies favour large dipoles more than r²SCAN's do, so it probably exaggerates differences between layers. The slab's free faces can set its gap. The melt's height is fixed by an assumed volume for each oxide, which the added thickness mostly repeats.", "note": "This is one small glass. Its step scatters from glass to glass by 0.6 to 1.2 V, depending on the layer, so only the mean of many is a prediction. A state's shares are as the DFT code divides it among the atoms, and another division would give other shares.", "zero_of_the_shifts": "The blank only adds HfO₂ to HfO₂, which should shift nothing, yet its vacuum step lies 0.21 ± 0.05 V from that of the stack with no layer, for an unknown cause. So the zero of these shifts is unsure by about that much, and those from the blank were mostly more negative than the measured ones.", "threshold_shift_of_all_cells_V": {"mean": -0.811, "standard_error": 0.086, "cells": 125, "mean_from_the_stack_with_no_layer": -0.596}, "r2SCAN": {"vacuum_step_hafnia_less_silica_eV": -0.907, "slab_gap_eV": 4.181, "highest_filled_state_shares": {"O": 0.95, "Si": 0.0, "Hf": 0.05, "Rb": 0.0, "Ge": 0.0}, "lowest_empty_state_shares": {"O": 0.6, "Si": 0.09, "Hf": 0.13, "Rb": 0.04, "Ge": 0.14}, "threshold_shift_V": -0.49, "largest_force_left_eV_per_angstrom": 1.019, "dopants": {"Ge": {"effective_coordination_number": 3.95, "oxygen_bond_angstrom": 1.761, "share_of_its_oxygens_on_Si": 0.62, "share_of_its_oxygens_on_Hf": 0.38}, "Rb": {"effective_coordination_number": 6.73, "oxygen_bond_angstrom": 3.085, "share_of_its_oxygens_on_Si": 0.64, "share_of_its_oxygens_on_Hf": 0.57}}, "Si_O_Si_bridges": 42, "oxygens_on_one_Si": 12, "O_O_bonds": 0}, "structure_from_the_learned_potentials": {"cell_angstrom": [10.5, 10.5, 28.0], "elements": "O Si Si Si O O O Si O O O Si Si O Si O Si Si Si O Si O O Si O O O Si Si O O O O O Si O O Si O O Si O O O O Si O O Si O O O O Si O Si O O O Si Si O O Si O O O O O O O O O O O O O O O Hf O O O Hf O O O Hf O O Hf O Hf O O O O Hf O O O Hf O O Hf O O Hf Hf Hf O O O Hf O Hf O O O O O Hf Hf Hf Hf O O O Hf Hf O O Hf O O O Hf Hf Hf O Hf O O O Rb O Ge O O Rb O Ge O", "tags": "001111000001101110010001101001100011101001111100110101001111100011011110122121111112121212212111211222211221211221212212121221111222122211212221111111111", "positions_angstrom": [[3.377, 3.662, 5.92], [4.443, 4.417, 6.903], [6.86, 6.208, 9.061], [3.378, 1.719, 15.639], [6.044, 4.225, 13.752], [1.582, 6.958, 12.087], [4.053, 10.207, 8.368], [3.452, 9.07, 7.365], [10.32, 10.194, 5.733], [0.429, 7.787, 7.016], [9.6, 4.135, 7.231], [5.313, 8.439, 12.135], [4.887, 10.337, 9.793], [0.727, 4.237, 5.276], [5.805, 0.214, 14.317], [3.959, 0.842, 10.615], [0.348, 7.828, 11.441], [1.226, 7.245, 8.365], [0.24, 4.218, 8.35], [4.034, 7.538, 12.574], [5.361, 7.169, 6.848], [0.87, 9.965, 8.188], [9.397, 2.346, 5.242], [7.956, 7.53, 11.446], [0.464, 1.267, 10.203], [4.699, 8.564, 6.461], [8.478, 0.796, 11.77], [9.644, 3.925, 5.644], [10.428, 0.563, 8.863], [0.242, 9.339, 12.079], [8.986, 10.434, 9.27], [4.219, 6.012, 6.781], [7.773, 5.666, 7.875], [6.551, 6.678, 5.856], [3.442, 2.246, 11.193], [5.454, 9.81, 13.02], [10.23, 3.723, 9.763], [0.819, 9.331, 6.688], [2.884, 1.955, 12.653], [2.749, 7.837, 8.203], [1.814, 3.294, 6.122], [7.94, 6.662, 10.127], [0.439, 3.316, 12.172], [4.048, 5.584, 15.616], [8.402, 3.364, 15.064], [3.087, 6.321, 12.003], [6.019, 4.172, 6.511], [0.948, 5.666, 8.461], [7.898, 0.022, 10.438], [6.438, 0.412, 9.805], [9.992, 1.498, 7.61], [9.428, 7.182, 12.049], [1.41, 1.772, 5.712], [4.465, 4.537, 9.929], [2.364, 9.515, 6.237], [7.235, 5.285, 6.366], [6.602, 7.402, 12.37], [4.631, 3.342, 11.012], [0.582, 7.787, 9.829], [0.7, 2.816, 10.696], [6.82, 3.151, 14.82], [4.112, 3.984, 8.428], [5.928, 7.349, 8.376], [10.37, 1.303, 6.028], [5.95, 5.144, 9.821], [2.273, 2.992, 10.33], [1.483, 3.366, 7.72], [7.807, 9.051, 11.049], [4.998, 8.917, 10.616], [6.514, 1.657, 14.124], [3.499, 5.744, 10.535], [8.346, 4.826, 5.249], [0.069, 1.172, 13.636], [3.389, 5.194, 20.94], [10.387, 10.443, 20.937], [6.728, 6.405, 16.994], [6.887, 7.721, 20.75], [3.311, 4.649, 17.904], [5.97, 3.546, 16.146], [3.002, 7.894, 18.584], [4.996, 6.705, 18.965], [1.637, 1.224, 19.083], [3.793, 1.811, 17.204], [10.388, 3.72, 22.326], [1.268, 9.013, 18.742], [8.636, 2.426, 22.697], [8.715, 0.964, 19.16], [1.638, 1.056, 21.22], [4.426, 0.536, 15.193], [5.137, 7.678, 22.706], [3.389, 3.718, 22.323], [9.598, 9.07, 17.438], [5.14, 1.055, 21.22], [10.411, 5.951, 16.977], [7.138, 1.296, 16.926], [9.898, 1.149, 16.787], [3.386, 2.467, 20.737], [8.342, 10.238, 16.305], [5.428, 1.078, 19.083], [1.642, 4.866, 22.757], [3.388, 10.44, 20.934], [8.638, 6.312, 21.237], [1.637, 2.426, 22.691], [6.984, 9.356, 17.825], [1.787, 5.272, 16.677], [8.638, 10.122, 22.754], [10.389, 5.196, 20.944], [6.845, 7.552, 18.572], [10.387, 8.975, 22.332], [1.356, 2.623, 13.8], [1.149, 3.473, 17.726], [5.138, 2.425, 22.692], [10.38, 2.471, 20.739], [9.855, 3.193, 16.588], [5.138, 4.865, 22.756], [10.428, 7.335, 18.433], [10.379, 7.722, 20.751], [8.635, 7.679, 22.712], [0.827, 4.079, 15.195], [6.887, 2.469, 20.738], [3.489, 3.118, 14.826], [8.637, 1.059, 21.222], [7.109, 2.486, 18.625], [5.14, 6.307, 21.234], [6.889, 3.718, 22.325], [8.915, 9.732, 14.375], [4.127, 9.22, 17.704], [6.492, 9.786, 15.431], [5.392, 0.125, 17.366], [3.388, 8.974, 22.329], [6.89, 5.194, 20.942], [1.639, 10.121, 22.751], [10.489, 0.193, 18.556], [5.137, 10.121, 22.752], [1.635, 7.679, 22.704], [8.64, 4.867, 22.758], [5.268, 5.079, 17.332], [2.862, 2.842, 18.668], [6.888, 8.973, 22.332], [8.588, 3.625, 17.963], [1.638, 6.308, 21.234], [6.889, 10.441, 20.937], [3.386, 7.719, 20.749], [8.619, 6.76, 19.103], [2.033, 9.053, 14.678], [2.32, 7.212, 16.836], [4.391, 4.56, 14.271], [1.584, 6.381, 19.146], [5.625, 3.791, 18.767], [8.487, 6.367, 14.821], [1.898, 1.279, 15.374], [9.592, 10.481, 12.925], [3.232, 5.072, 13.037]]}, "structure_after_r2SCAN": {"cell_angstrom": [10.5, 10.5, 28.0], "elements": "O Si Si Si O O O Si O O O Si Si O Si O Si Si Si O Si O O Si O O O Si Si O O O O O Si O O Si O O Si O O O O Si O O Si O O O O Si O Si O O O Si Si O O Si O O O O O O O O O O O O O O O Hf O O O Hf O O O Hf O O Hf O Hf O O O O Hf O O O Hf O O Hf O O Hf Hf Hf O O O Hf O Hf O O O O O Hf Hf Hf Hf O O O Hf Hf O O Hf O O O Hf Hf Hf O Hf O O O Rb O Ge O O Rb O Ge O", "tags": "001111000001101110010001101001100011101001111100110101001111100011011110122121111112121212212111211222211221211221212212121221111222122211212221111111111", "positions_angstrom": [[3.377, 3.662, 5.92], [4.443, 4.417, 6.903], [6.838, 6.146, 9.077], [3.29, 1.296, 15.585], [5.949, 3.982, 13.996], [1.589, 6.839, 12.144], [4.053, 10.207, 8.368], [3.452, 9.07, 7.365], [10.32, 10.194, 5.733], [0.429, 7.787, 7.016], [9.6, 4.135, 7.231], [5.284, 8.334, 12.077], [4.835, 10.261, 9.816], [0.727, 4.237, 5.276], [5.816, -0.053, 14.302], [3.908, 0.754, 10.647], [0.424, 7.78, 11.465], [1.226, 7.245, 8.365], [0.24, 4.218, 8.35], [4.098, 7.347, 12.595], [5.361, 7.169, 6.848], [0.87, 9.965, 8.188], [9.397, 2.346, 5.242], [7.987, 7.38, 11.272], [0.464, 1.24, 10.217], [4.699, 8.564, 6.461], [8.274, 0.066, 11.904], [9.644, 3.925, 5.644], [10.428, 0.563, 8.863], [0.414, 9.257, 12.184], [8.962, 10.531, 9.262], [4.219, 6.012, 6.781], [7.773, 5.666, 7.875], [6.551, 6.678, 5.856], [3.417, 2.173, 11.204], [5.416, 9.714, 12.922], [10.251, 3.708, 9.764], [0.819, 9.331, 6.688], [2.822, 1.902, 12.65], [2.749, 7.837, 8.203], [1.814, 3.294, 6.122], [7.949, 6.134, 10.264], [0.444, 3.251, 12.188], [3.894, 5.208, 15.826], [8.299, 3.142, 15.271], [3.079, 6.163, 12.084], [6.019, 4.172, 6.511], [0.948, 5.666, 8.461], [7.838, -0.273, 10.35], [6.385, 0.296, 9.853], [9.992, 1.498, 7.61], [9.437, 7.248, 11.995], [1.41, 1.772, 5.712], [4.404, 4.459, 9.95], [2.364, 9.515, 6.237], [7.235, 5.285, 6.366], [6.692, 7.476, 12.29], [4.63, 3.246, 11.004], [0.638, 7.776, 9.854], [0.703, 2.79, 10.7], [6.74, 2.851, 14.994], [4.112, 3.984, 8.428], [5.928, 7.349, 8.376], [10.37, 1.303, 6.028], [5.823, 5.162, 9.8], [2.278, 2.945, 10.32], [1.483, 3.366, 7.72], [7.765, 8.604, 10.238], [4.875, 8.806, 10.584], [6.505, 1.407, 14.201], [3.406, 5.598, 10.605], [8.346, 4.826, 5.249], [-0.293, 1.154, 13.608], [3.256, 4.608, 20.971], [10.255, 9.857, 20.968], [6.619, 5.828, 17.06], [6.755, 7.136, 20.78], [3.159, 4.194, 18.004], [5.868, 3.05, 16.343], [2.796, 7.454, 18.67], [4.931, 6.107, 19.05], [1.56, 0.731, 19.125], [3.613, 1.232, 17.17], [10.256, 3.134, 22.356], [1.169, 8.556, 18.899], [8.504, 1.84, 22.728], [8.524, 0.403, 19.19], [1.505, 0.471, 21.25], [4.412, 0.159, 15.162], [5.004, 7.093, 22.736], [3.256, 3.133, 22.353], [9.552, 8.61, 17.497], [5.007, 0.47, 21.25], [10.161, 5.183, 17.164], [6.95, 0.754, 16.98], [9.752, 0.787, 16.907], [3.254, 1.882, 20.767], [8.309, 9.816, 16.368], [5.23, 0.4, 19.073], [1.509, 4.281, 22.787], [3.255, 9.855, 20.964], [8.505, 5.726, 21.267], [1.505, 1.84, 22.721], [6.858, 8.778, 17.718], [1.664, 4.775, 16.791], [8.506, 9.537, 22.784], [10.256, 4.61, 20.975], [6.74, 7.023, 18.59], [10.254, 8.39, 22.363], [1.218, 2.365, 13.814], [1.079, 2.962, 17.754], [5.005, 1.839, 22.722], [10.248, 1.886, 20.769], [9.678, 3.01, 16.854], [5.006, 4.28, 22.786], [10.33, 6.834, 18.446], [10.246, 7.137, 20.781], [8.503, 7.094, 22.742], [0.788, 3.74, 15.242], [6.754, 1.884, 20.768], [3.432, 2.778, 14.924], [8.505, 0.473, 21.253], [6.866, 1.887, 18.667], [5.008, 5.722, 21.264], [6.757, 3.132, 22.355], [9.094, 9.326, 14.513], [4.024, 8.527, 17.569], [6.523, 9.404, 15.293], [5.249, -0.474, 17.304], [3.256, 8.389, 22.359], [6.757, 4.609, 20.972], [1.507, 9.536, 22.781], [10.368, -0.217, 18.608], [5.004, 9.535, 22.782], [1.503, 7.094, 22.734], [8.507, 4.282, 22.788], [5.109, 4.565, 17.504], [2.899, 2.315, 18.718], [6.756, 8.388, 22.362], [8.303, 3.134, 18.194], [1.506, 5.723, 21.264], [6.756, 9.855, 20.968], [3.253, 7.133, 20.779], [8.513, 6.279, 19.118], [2.068, 8.556, 14.815], [1.79, 6.799, 16.973], [4.262, 4.272, 14.411], [1.468, 5.865, 19.193], [5.168, 3.053, 18.852], [8.236, 6.064, 14.721], [1.85, 0.828, 15.145], [9.602, 10.161, 13.051], [3.222, 4.942, 13.16]]}, "run_times": ["melt and quench of 2 cells with the learned potential PET-MAD, 64 runs (153 atoms): 1,929 to 5,661 s each on 4 vCPUs (AMD EPYC, Intel Xeon).", "r²SCAN relaxation, 128 runs (153 atoms): 96 to 841 s each on 16 vCPUs (AMD EPYC, Intel Xeon).", "HSE06 single point, 4 runs (153 atoms): 446 to 728 s each on 16 vCPUs (AMD EPYC, Intel Xeon)."]}